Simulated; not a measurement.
{"compound": "Ni(C4H10O2PS2)2", "formula": "C8H20NiO4P2S4", "g_per_mol": 429.1, "ligands_with_charges_guessed_from_their_bond_lengths": {"C4H10O2PS2": "CCOP(=S)([S-])OCC, bound by 2 S"}, "crystal": "The start is a measured structure (at 295 K, Paliwoda et al., 2009, doi:10.1107/S160053680901767X; COD 2222138). As it's used here, it's in P2_1/c and is made of molecules, with 2 C8H20NiO4P2S4 in a primitive cell.", "method": "Plane-wave PAW DFT in VASP 6.6.1, at 520 eV, without spin–orbit coupling. rev-vdW-DF2 relaxed the crystal, with its cell and in its starting symmetry unless a mode at Γ proved clearly unstable, and the free molecule. r²SCAN-D4, r²SCAN+rVV10 and, in all but the dearest crystals, PBE0-D4 are single points on those structures. The compound is taken to stay this crystal and to evaporate whole: melting, other crystal forms, the loss of a ligand and decomposition weren't calculated, so a value doesn't show that it can be sublimed. Each molecule is in a cube that keeps it over 9 Å from its images, with a dipole correction. The crystal's k-mesh is 2×2×2 for its energies, in a primitive cell of 8.8×9.9×10.2 Å. PBE0's exact exchange is cut off at 7 Å in both phases. No larger or smaller molecule was tried in the vapour. Every method shares rev-vdW-DF2's harmonic vibrations. The crystal has no thermal expansion or disorder, which overstates the entropy of sublimation and the pressure. The gas is ideal, with one conformer and any mirror image. Above its melting point the real pressure is the liquid's, which is lower. The vibrations come from finite differences, of 0.007 Å in the gas and 0.015 Å in the crystal, in a cell of 156 atoms at one k-point, with Phonopy and no dipole–dipole correction. Imaginary modes count as real, and none as under 8 cm⁻¹. By our own approximation, each group that can turn has a weak further spring, so that its entropy tends to a free rotor's and doesn't grow without limit.", "known_errors": ["In a check against measurements, rev-vdW-DF2 met our marks for enthalpies and temperatures, but missed our mark for changes between like compounds. They're mostly halides, carbonyls, cyclopentadienyls and β-diketonates, with no amide or alkoxide. Some vibrations, single points and gases' shapes were redone after its first scores.", "On 69 measured crystals the enthalpy's mean error was 13% in rev-vdW-DF2, 13% in r²SCAN-D4, 19% in r²SCAN+rVV10 and 11% in PBE0-D4, with biases of +8%, +3%, +17% and +3%. Part of that is the measurements', as two of one compound differ by 13% on average, in the 39 that have several. In rev-vdW-DF2 the change between 92 like pairs was off by 14 kJ/mol (81% of its mean size), with the right sign in 40 of the 53 changes of 10 kJ/mol or more.", "On 29, the kelvins at which a measured pressure is reached were off by 8%, 12%, 8% and 12%, in that order of methods, and the pressures by a mean 1.0, 1.6, 1.0 and 1.7 powers of ten. For the 16 metal-organics, hypothetical packings included, log10 of the calculated pressure over the measured one averaged +1.2, +1.9, +0.1 and +2.4, and 9 M(acac)3's entropies of sublimation were 12 to 20% too high, which r²SCAN+rVV10's high enthalpies offset.", "Hypothetical packings were off by 24% in 25 enthalpies and 15% in 6 temperatures, in rev-vdW-DF2. The worst temperature, ZrBr4's, was off by -44%.", "A second DFT program, our DFT code, repeated 44 early crystals' static energies on the same structures. It differed by a mean 1.5% in r²SCAN+rVV10, but was always lower in rev-vdW-DF2: by 4 to 7% for compounds with carbon, and by up to 18% for halides.", "In small crystals, 680 eV (six tested) or finer grids (five) moved the static energies by 0.6% at most. Another 3 Å on the least vacuum and the mesh's least repeat (eleven) moved them by up to 0.3%, or 2% in SbI3. A larger cell for the vibrations moved six crystals' entropies by up to 1.6%, and their lowest optical modes by up to 7%, but in 39 whose first cell had forces of over 0.04 eV/Å it moved the entropy by up to 6%, and in 17 of those a low mode by 10 to 58%. ", "For a random 30 early molecules of over 35 atoms, a longer search of the gas's shapes, from another seed, gained at most 0.6 kJ/mol (0.3% of the static energy). "], "spin": {"net_unpaired_electrons": "0", "about": "The lowest that was found in r²SCAN, for the molecule in its starting shape. It's held in both phases, with the crystal's molecules parallel.", "others_in_kJ_per_mol_above_it": {"2": 84}}, "sublimation": [{"change": "Ni(C4H10O2PS2)2, crystal → Ni(C4H10O2PS2)2, gas", "static_energy_kJ_per_mol": {"rev-vdW-DF2": 161.1, "r²SCAN-D4": 148.1, "r²SCAN+rVV10": 162.3, "PBE0-D4": 149.1, "range": "14.2 kJ/mol, 9% of their mean size"}, "enthalpy_at_298_K_kJ_per_mol": {"rev-vdW-DF2": 157.7, "r²SCAN-D4": 144.6, "r²SCAN+rVV10": 158.9, "PBE0-D4": 145.7, "range": "14.3 kJ/mol, 9% of their mean size"}, "entropy_at_298_K_and_1_bar_J_per_mol_K": 294, "zero_point_change_kJ_per_mol": -3.8}], "vapour_pressure_over_the_crystal": {"°C": [25, 125, 175, 225], "log10_Pa": {"r²SCAN-D4": [-5.0, 1.3, 3.4, 5.1], "r²SCAN+rVV10": [-7.5, -0.5, 1.7, 3.6], "PBE0-D4": [-5.2, 1.2, 3.3, 4.9]}, "K_at_which_it_is_133_Pa_(1_Torr)": {"rev-vdW-DF2": 454, "r²SCAN-D4": 416, "r²SCAN+rVV10": 458, "PBE0-D4": 419, "range": "42 K, 10% of their mean size"}}, "parts_of_the_first_static_energy_kJ_per_mol": {"parting_the_rigid_molecules_in_rev-vdW-DF2": 163.9, "their_relaxing_in_the_gas_in_rev-vdW-DF2": -2.8, "the_D4_term_of_r²SCAN-D4": 92.8, "the_D4_term_of_PBE0-D4": 160.5}, "in_rev-vdW-DF2": {"mean_bonds_Å": {"measured": {"Ni–S": 2.225}, "relaxed_crystal": {"Ni–S": 2.222}, "gas": {"Ni–S": 2.222}}, "crystal": {"density_g_per_cm3": 1.66, "short_contacts_between_molecules_Å": {"S···H": 2.94, "C···H": 2.85, "O···H": 2.65, "Ni···C": 4.18}, "lowest_optical_modes_at_Γ_cm-1": "30 35 37 39 46 47 53 58 60 61 63 65", "space_group": "P2_1/c", "hall_symbol": "-P 2ybc", "cell_Å_and_degrees": [10.187, 9.917, 8.776, 90.0, 104.52, 90.0], "fractional_sites": "Ni 0.0000 0.5000 0.0000; S 0.1837 0.3861 0.9839; S 0.0745 0.6742 0.8857; P 0.2383 0.5580 0.8952; O 0.3790 0.6215 0.9895; O 0.2795 0.5425 0.7323; C 0.5195 0.7457 0.2047; C 0.2474 0.4882 0.4588; C 0.4045 0.6461 0.1596; C 0.1790 0.4942 0.5924; H 0.4917 0.8418 0.1422; H 0.5408 0.7667 0.3317; H 0.6123 0.7062 0.1783; H 0.3336 0.4177 0.4858; H 0.1745 0.4529 0.3511; H 0.2833 0.5889 0.4355; H 0.3107 0.6859 0.1840; H 0.4296 0.5482 0.2190; H 0.1428 0.3944 0.6200; H 0.0939 0.5662 0.5682"}, "gas": {"Ni(C4H10O2PS2)2": {"search": "The learned potential OrbMol-v2 relaxed 40 shaken starts, with any groups turned, and no other isomer tried. DFT relaxed the shape that it has in the crystal's start, and the potential's lowest. They ended within 0.3 kJ/mol.", "ligand_atoms_at_bonding_distance": "Ni has 4 S", "dipole_D": 0.0, "symmetry_within_0.3_Å": {"symmetry_number": 4}, "lowest_modes_cm-1": "8 15 17 22 25 26 34 68 75 84 84 84", "structure_Å": "Ni 0.000 0.000 0.000; S -0.356 2.189 0.138; S 0.140 0.201 -2.208; S -0.140 -0.201 2.208; S 0.356 -2.189 -0.138; P -0.195 2.148 -1.861; P 0.195 -2.148 1.861; O -1.436 2.770 -2.650; O 0.901 3.138 -2.469; O 1.436 -2.770 2.650; O -0.901 -3.138 2.469; C -3.728 2.985 -3.317; C 3.090 4.061 -2.788; C 3.728 -2.985 3.317; C -3.090 -4.061 2.788; C -2.768 2.203 -2.451; C 2.297 3.001 -2.058; C 2.768 -2.203 2.451; C -2.297 -3.001 2.058; H -3.452 2.907 -4.378; H -4.745 2.584 -3.191; H -3.736 4.047 -3.032; H 2.729 5.067 -2.531; H 4.150 3.987 -2.502; H 3.014 3.927 -3.876; H 3.452 -2.907 4.378; H 4.745 -2.584 3.191; H 3.736 -4.047 3.032; H -2.729 -5.067 2.531; H -4.150 -3.987 2.502; H -3.014 -3.927 3.876; H -2.733 1.137 -2.730; H -3.018 2.280 -1.380; H 2.347 3.126 -0.964; H 2.632 1.983 -2.314; H 2.733 -1.137 2.730; H 3.018 -2.280 1.380; H -2.347 -3.126 0.964; H -2.632 -1.983 2.314"}}}, "doubts": ["Some of these results are doubtful; see the notes after them."], "notes_on_the_results": {"doubts": ["Free Ni(C4H10O2PS2)2 has 1 mode under 15 cm⁻¹ in size. Unless it's only a group's turning, such a mode swings too far in the harmonic model, and each may overstate the pressure two to four times."]}, "run_times": ["r²SCAN single point on a molecule, to choose its spin, in VASP, 2 runs (39 atoms): 94 to 136 s each on 16 vCPUs (AMD EPYC).", "rev-vdW-DF2 relaxation of a crystal and its cell in VASP (78 atoms): 505 s on 16 vCPUs (Intel Xeon).", "rev-vdW-DF2 force constants of a crystal by finite differences in VASP, 2 runs (156 atoms): 5,092 to 5,247 s each on 16 vCPUs (AMD EPYC, Intel Xeon).", "phonons and free energies from the force constants, in Phonopy (78 atoms): 4 s on 4 vCPUs (AMD EPYC).", "single points on a crystal, up to r²SCAN+rVV10, in VASP (78 atoms): 407 s on 16 vCPUs (AMD EPYC).", "single points on a crystal, up to PBE0, in VASP (78 atoms): 6,100 s on 16 vCPUs (Intel Xeon).", "rev-vdW-DF2 single point on a molecule in its crystal's shape, in VASP (39 atoms): 279 s on 16 vCPUs (AMD EPYC).", "a search of a molecule's shapes, with the learned potential OrbMol-v2 (39 atoms): 64 s on 8 vCPUs (AMD EPYC).", "rev-vdW-DF2 relaxation of a molecule in VASP, 2 runs (39 atoms): 627 to 1,285 s each on 16 vCPUs (AMD EPYC).", "rev-vdW-DF2 force constants of a molecule by finite differences in VASP, 2 runs (39 atoms): 1,959 to 2,570 s each on 16 vCPUs (AMD EPYC).", "single points on a molecule, up to r²SCAN+rVV10, in VASP (39 atoms): 572 s on 16 vCPUs (AMD EPYC).", "single points on a molecule, up to PBE0, in VASP (39 atoms): 533 s on 16 vCPUs (Intel Xeon)."]}